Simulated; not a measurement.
{"material": "amorphous SiO₂/largely crystalline HfO₂ with an oxide layer of 75% W and 25% Sr", "family": "dipole layers between amorphous silica and largely crystalline hafnia", "design": {"dopant": "W", "codopant": "Sr", "share": 25}, "added_cations_1e14_per_cm2": {"Sr": 1.81, "W": 5.44}, "method": "Learned potentials made this structure. NEP89 quenched the two films, and PET-MAD relaxed them, and then, with every mass set to 25 u, melted the middle of the stack at 5000 K, held it at 3200 K for 4.5 ps, cooled it to 1400 K in 9 ps and then to 100 K, and relaxed it. r²SCAN at 500 eV (PAW, Γ point, dipole correction) then relaxed it for up to 12 steps, towards 0.12 eV/Å. Atoms tagged 0 stayed where the potentials put them, and those tagged 2 moved as one body. The undoped stacks' and crystalline oxides' values were calculated beforehand in the DFT code, with the same PAW files. A threshold shift is the vacuum step of a blank, which is the same stack with a layer of HfO₂, less this stack's.", "check_against_measurements": "This method missed its check: for six elements, differences between mean shifts were 0.32 V off, where 0.25 was allowed and predicting no change gives 0.44. That supports a large change's direction, and not its size. The other quantities are unchecked. Measured with Sr alone, in other stacks: the most negative of five caps of unknown dose (Kirsch et al., Applied Physics Letters, 2008), whose shifts were 0.25 to 0.6 V in size (Sivasubramani et al., VLSI Symposium 2007). No measured shift was compared for W.", "limits": "There is no silicon channel, gate metal or fixed charge, and the layer was put at the interface by hand. The potentials have no explicit long-range electrostatics. PET-MAD's energies favour large dipoles more than r²SCAN's do, so it probably exaggerates differences between layers. The slab's free faces can set its gap. The melt's height is fixed by an assumed volume for each oxide, which the added thickness mostly repeats.", "note": "This is one small glass. Its step scatters from glass to glass by 0.6 to 1.2 V, depending on the layer, so only the mean of many is a prediction. A state's shares are as the DFT code divides it among the atoms, and another division would give other shares.", "zero_of_the_shifts": "The blank only adds HfO₂ to HfO₂, which should shift nothing, yet its vacuum step lies 0.26 ± 0.05 V from that of the stack with no layer, for an unknown cause. So the zero of these shifts is unsure by about that much, and those from the blank were mostly more negative than the measured ones.", "threshold_shift_of_all_cells_V": {"mean": -0.501, "standard_error": 0.077, "cells": 128, "mean_from_the_stack_with_no_layer": -0.236}, "r2SCAN": {"vacuum_step_hafnia_less_silica_eV": 1.342, "slab_gap_eV": 2.511, "highest_filled_state_shares": {"O": 0.96, "Si": 0.0, "Hf": 0.02, "W": 0.01, "Sr": 0.0}, "lowest_empty_state_shares": {"O": 0.61, "Si": 0.38, "Hf": 0.0, "W": 0.0, "Sr": 0.0}, "threshold_shift_V": -2.861, "largest_force_left_eV_per_angstrom": 1.856, "dopants": {"Sr": {"effective_coordination_number": 6.08, "oxygen_bond_angstrom": 2.57, "share_of_its_oxygens_on_Si": 0.21, "share_of_its_oxygens_on_Hf": 0.57}, "W": {"effective_coordination_number": 4.44, "oxygen_bond_angstrom": 1.836, "share_of_its_oxygens_on_Si": 0.08, "share_of_its_oxygens_on_Hf": 0.65}}, "Si_O_Si_bridges": 46, "oxygens_on_one_Si": 3, "O_O_bonds": 0}, "structure_from_the_learned_potentials": {"cell_angstrom": [10.5, 10.5, 31.0], "elements": "O Si O Si O O O Si O O Si Si O O Si Si O Si O Si O O O O O O Si O O Si Si O Si O O O O O O O O O Si O Si Si Si Si O O O O O O O O Si Si O O O O Si Si O O Si O O O O Si O O Hf O Hf O O O O O O O Hf Hf O Hf O O O O O O O O O O O Hf O Hf O O O Hf Hf O Hf O Hf O O O O Hf O O O O O Hf Hf Hf O Hf O Hf O O O O O Hf Hf O Hf Hf Hf O Hf O Hf O O O O W W W O W O Sr O O O O O O O Sr O O W O O O O O O W", "tags": "1001101011100111000101100011100111001000000110010111100010001011001111101211211111111112221221112222222121112221222121212221111122212112222111221111111111111111111111111111", "positions_angstrom": [[6.559, 0.445, 15.032], [8.084, 5.656, 6.898], [2.458, 1.23, 8.094], [0.494, 1.696, 12.35], [4.172, 6.24, 10.216], [4.621, 7.228, 5.803], [2.538, 3.081, 10.113], [8.967, 0.831, 7.482], [4.004, 7.326, 12.535], [5.863, 8.234, 10.834], [2.941, 3.355, 11.671], [7.81, 8.662, 7.099], [7.625, 8.585, 8.732], [8.276, 6.649, 10.834], [3.175, 6.388, 11.522], [6.184, 8.811, 9.437], [8.011, 5.58, 8.526], [2.859, 3.557, 6.065], [8.404, 7.239, 6.571], [8.091, 6.435, 12.44], [5.014, 1.647, 7.541], [8.839, 7.668, 13.102], [9.622, 2.526, 12.151], [6.356, 9.006, 6.467], [0.539, 3.223, 8.262], [4.599, 8.04, 8.266], [5.909, 2.318, 11.598], [9.254, 4.299, 10.386], [6.498, 6.525, 12.734], [5.016, 5.669, 6.217], [3.93, 6.607, 8.692], [6.192, 0.924, 12.324], [1.226, 7.391, 9.538], [2.836, 4.928, 12.046], [9.648, 1.973, 6.533], [4.716, 5.544, 7.795], [0.721, 0.733, 11.014], [10.43, 6.488, 9.25], [6.643, 5.344, 6.133], [5.637, 10.237, 9.056], [2.336, 6.854, 8.45], [2.965, 3.714, 7.676], [6.07, 1.26, 8.688], [7.118, 3.358, 11.831], [5.546, 7.79, 12.43], [10.417, 3.417, 6.744], [4.815, 8.59, 6.737], [9.374, 9.122, 12.625], [9.85, 0.458, 8.777], [9.423, 9.36, 10.985], [8.306, 10.158, 13.258], [1.809, 2.615, 12.507], [1.825, 7.123, 11.019], [3.967, 4.629, 5.47], [7.546, 1.38, 8.04], [0.984, 8.976, 9.342], [6.696, 10.46, 13.562], [3.644, 0.997, 6.952], [3.87, 9.921, 6.522], [9.304, 4.615, 6.513], [4.455, 2.899, 11.978], [1.226, 3.705, 5.761], [9.052, 5.764, 9.745], [8.684, 3.758, 11.821], [8.76, 9.914, 6.694], [3.258, 1.998, 5.705], [0.006, 10.14, 10.036], [5.87, 9.057, 13.302], [5.889, 2.14, 9.979], [8.74, 5.017, 12.855], [0.282, 1.017, 13.77], [2.073, 2.758, 8.629], [6.269, 5.336, 19.356], [3.3, 9.123, 23.708], [10.495, 1.291, 21.253], [1.296, 7.751, 21.787], [1.548, 8.009, 23.994], [4.771, 7.587, 18.526], [4.9, 0.093, 21.436], [1.571, 2.584, 21.833], [9.327, 1.97, 17.361], [1.551, 5.233, 21.718], [7.105, 10.021, 20.88], [7.014, 7.765, 19.885], [3.29, 1.237, 21.384], [3.302, 6.466, 21.435], [3.298, 3.467, 15.404], [10.299, 0.096, 25.096], [8.547, 4.194, 25.523], [5.046, 4.193, 25.53], [1.814, 3.482, 17.832], [8.55, 1.388, 25.472], [1.551, 9.448, 25.52], [10.01, 7.739, 19.714], [8.53, 5.186, 21.186], [5.093, 5.245, 21.645], [10.298, 9.124, 23.707], [8.547, 9.446, 25.522], [5.048, 6.636, 25.473], [3.3, 5.343, 25.099], [10.295, 1.346, 23.512], [3.3, 0.093, 25.099], [1.545, 6.638, 25.465], [9.686, 9.912, 21.213], [1.544, 1.389, 25.469], [0.616, 1.602, 17.86], [10.25, 6.297, 21.355], [6.462, 2.534, 19.799], [6.799, 0.094, 25.099], [3.301, 3.874, 23.708], [8.547, 2.758, 23.997], [1.742, 0.018, 21.554], [6.794, 3.875, 23.709], [3.3, 1.347, 23.517], [5.049, 9.444, 25.526], [1.655, 3.998, 20.091], [6.793, 6.597, 23.517], [1.653, 8.094, 18.318], [6.796, 9.125, 23.707], [8.594, 9.793, 18.666], [10.298, 6.596, 23.512], [8.547, 8.009, 23.996], [6.797, 5.343, 25.101], [2.651, 7.566, 16.694], [4.995, 2.597, 21.903], [1.43, 9.022, 20.124], [8.55, 7.661, 21.891], [5.192, 8.998, 20.185], [1.551, 4.196, 25.522], [3.3, 6.597, 23.515], [5.052, 1.387, 25.475], [8.593, 2.091, 21.727], [8.55, 6.635, 25.466], [4.961, 3.873, 20.137], [6.877, 6.312, 21.364], [10.299, 3.872, 23.707], [5.048, 8.007, 23.998], [1.55, 2.758, 23.995], [10.299, 5.344, 25.096], [0.102, 2.674, 19.722], [6.684, 1.401, 21.405], [5.23, 7.753, 21.85], [5.047, 2.756, 23.999], [6.797, 1.349, 23.515], [2.673, 1.25, 17.201], [0.374, 9.15, 13.184], [3.499, 10.373, 19.268], [10.322, 6.717, 17.818], [8.5, 8.982, 20.176], [3.447, 3.024, 17.022], [6.712, 6.497, 16.787], [1.285, 10.075, 14.635], [4.028, 6.132, 16.473], [8.464, 3.694, 18.958], [9.074, 5.53, 17.569], [3.895, 9.312, 16.546], [3.311, 5.241, 19.812], [4.717, 4.126, 17.885], [3.286, 8.216, 20.451], [1.807, 8.353, 15.126], [9.633, 8.072, 16.962], [8.444, 10.429, 16.351], [5.869, 10.054, 18.382], [0.358, 5.47, 19.501], [5.378, 6.094, 17.756], [2.81, 0.246, 14.286], [4.982, 1.755, 17.049], [1.15, 6.148, 16.726], [0.638, 0.259, 19.307], [0.57, 0.128, 16.219], [3.313, 2.617, 19.872], [4.337, 0.129, 17.64]]}, "structure_after_r2SCAN": {"cell_angstrom": [10.5, 10.5, 31.0], "elements": "O Si O Si O O O Si O O Si Si O O Si Si O Si O Si O O O O O O Si O O Si Si O Si O O O O O O O O O Si O Si Si Si Si O O O O O O O O Si Si O O O O Si Si O O Si O O O O Si O O Hf O Hf O O O O O O O Hf Hf O Hf O O O O O O O O O O O Hf O Hf O O O Hf Hf O Hf O Hf O O O O Hf O O O O O Hf Hf Hf O Hf O Hf O O O O O Hf Hf O Hf Hf Hf O Hf O Hf O O O O W W W O W O Sr O O O O O O O Sr O O W O O O O O O W", "tags": "1001101011100111000101100011100111001000000110010111100010001011001111101211211111111112221221112222222121112221222121212221111122212112222111221111111111111111111111111111", "positions_angstrom": [[6.812, 0.415, 15.094], [8.084, 5.656, 6.898], [2.458, 1.23, 8.094], [0.458, 1.715, 12.343], [4.211, 6.258, 10.206], [4.621, 7.228, 5.803], [2.557, 3.093, 10.098], [8.967, 0.831, 7.482], [4.091, 7.338, 12.51], [5.918, 8.268, 10.867], [2.936, 3.352, 11.673], [7.81, 8.662, 7.099], [7.625, 8.585, 8.732], [8.283, 6.628, 10.854], [3.233, 6.398, 11.529], [6.204, 8.829, 9.466], [8.011, 5.58, 8.526], [2.859, 3.557, 6.065], [8.404, 7.239, 6.571], [8.163, 6.434, 12.481], [5.014, 1.647, 7.541], [8.999, 7.641, 13.075], [9.545, 2.483, 12.162], [6.356, 9.006, 6.467], [0.539, 3.223, 8.262], [4.599, 8.04, 8.266], [5.915, 2.303, 11.635], [9.256, 4.284, 10.385], [6.58, 6.567, 12.79], [5.016, 5.669, 6.217], [3.93, 6.607, 8.692], [6.31, 0.974, 12.432], [1.232, 7.391, 9.549], [2.938, 4.929, 12.043], [9.648, 1.973, 6.533], [4.716, 5.544, 7.795], [0.716, 0.784, 10.979], [10.43, 6.488, 9.25], [6.643, 5.344, 6.133], [5.637, 10.237, 9.056], [2.336, 6.854, 8.45], [2.965, 3.714, 7.676], [6.07, 1.26, 8.688], [7.077, 3.411, 11.812], [5.63, 7.818, 12.463], [10.417, 3.417, 6.744], [4.815, 8.59, 6.737], [9.507, 9.108, 12.632], [9.85, 0.458, 8.777], [9.462, 9.358, 10.985], [8.418, 10.127, 13.263], [1.692, 2.746, 12.454], [1.866, 7.106, 11.012], [3.967, 4.629, 5.47], [7.546, 1.38, 8.04], [0.984, 8.976, 9.342], [6.832, 10.44, 13.604], [3.644, 0.997, 6.952], [3.87, 9.921, 6.522], [9.304, 4.615, 6.513], [4.419, 2.8, 11.96], [1.226, 3.705, 5.761], [9.052, 5.756, 9.758], [8.656, 3.75, 11.819], [8.76, 9.914, 6.694], [3.258, 1.998, 5.705], [0.021, 10.151, 10.037], [5.944, 9.09, 13.331], [5.917, 2.089, 10.012], [8.774, 4.992, 12.861], [0.324, 0.973, 13.737], [2.073, 2.758, 8.629], [7.552, 5.66, 18.817], [4.645, 9.489, 23.244], [11.811, 1.653, 20.797], [2.684, 8.141, 21.252], [2.893, 8.374, 23.529], [6.436, 7.958, 17.891], [6.119, 0.516, 20.596], [2.865, 2.97, 21.377], [10.564, 2.376, 16.9], [2.879, 5.606, 21.249], [8.346, 10.328, 20.49], [8.384, 8.118, 19.436], [4.59, 1.668, 20.966], [4.639, 6.813, 20.958], [4.561, 3.807, 14.892], [11.643, 0.462, 24.632], [9.892, 4.559, 25.058], [6.391, 4.558, 25.066], [3.048, 3.79, 17.358], [9.895, 1.753, 25.007], [2.895, 9.813, 25.056], [11.309, 8.163, 19.265], [9.854, 5.571, 20.766], [6.424, 5.594, 21.149], [11.642, 9.489, 23.243], [9.892, 9.811, 25.058], [6.392, 7.002, 25.008], [4.644, 5.709, 24.634], [11.64, 1.712, 23.047], [4.645, 0.458, 24.635], [2.89, 7.003, 25.001], [10.892, 10.344, 20.868], [2.889, 1.754, 25.004], [1.836, 1.9, 17.393], [11.588, 6.687, 20.894], [7.798, 2.888, 19.324], [8.143, 0.46, 24.634], [4.645, 4.239, 23.243], [9.891, 3.123, 23.532], [3.087, 0.384, 20.999], [8.139, 4.24, 23.245], [4.645, 1.712, 23.052], [6.393, 9.81, 25.061], [2.945, 4.38, 19.62], [8.137, 6.963, 23.052], [2.818, 8.321, 17.772], [8.14, 9.491, 23.242], [9.834, 10.248, 18.276], [11.642, 6.961, 23.048], [9.892, 8.374, 23.532], [8.141, 5.708, 24.636], [3.619, 7.768, 16.086], [6.336, 2.951, 21.435], [2.866, 9.382, 19.556], [9.892, 8.041, 21.438], [6.559, 9.289, 19.608], [2.896, 4.561, 25.058], [4.644, 6.962, 23.05], [6.396, 1.753, 25.01], [9.906, 2.455, 21.233], [9.894, 7.0, 25.002], [6.278, 4.213, 19.634], [8.198, 6.674, 20.91], [11.644, 4.237, 23.243], [6.393, 8.372, 23.533], [2.894, 3.123, 23.531], [11.644, 5.709, 24.631], [1.433, 2.982, 19.245], [7.99, 1.753, 20.917], [6.548, 8.136, 21.363], [6.392, 3.122, 23.535], [8.141, 1.714, 23.05], [3.835, 1.568, 16.494], [0.533, 9.138, 13.091], [4.541, 10.549, 18.468], [11.408, 7.182, 17.395], [9.815, 9.393, 19.78], [4.654, 3.333, 16.521], [7.795, 6.344, 15.941], [1.802, 10.137, 14.234], [5.065, 6.453, 16.117], [9.807, 4.09, 18.61], [10.047, 6.114, 17.407], [4.852, 9.471, 15.973], [4.617, 5.596, 19.334], [5.895, 4.444, 17.429], [4.685, 8.458, 19.798], [2.634, 8.535, 14.538], [10.743, 8.505, 16.475], [9.228, 11.028, 16.068], [7.037, 10.451, 17.793], [1.613, 5.81, 19.053], [6.607, 6.327, 17.195], [3.068, 0.459, 13.351], [6.119, 2.124, 16.697], [2.066, 6.428, 16.213], [1.856, 0.541, 18.829], [1.616, 0.322, 15.896], [4.604, 2.968, 19.403], [5.473, 0.343, 16.953]]}, "run_times": ["melt and quench of 2 cells with the learned potential PET-MAD, 64 runs (172 atoms): 2,326 to 5,954 s each on 4 vCPUs (AMD EPYC, Intel Xeon).", "r²SCAN relaxation, 128 runs (172 atoms): 147 to 1,812 s each on 16 vCPUs (AMD EPYC, Intel Xeon).", "HSE06 single point, 4 runs (172 atoms): 486 to 867 s each on 16 vCPUs (AMD EPYC, Intel Xeon)."]}